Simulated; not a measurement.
{"film": "amorphous In–Ga–Zn oxide (In:Ga:Zn = 2:1:3)", "defect": "one added H", "series": "Added H atoms in amorphous In–Ga–Zn oxide (In:Ga:Zn = 2:1:3), from site to site", "method": "Plane-wave PAW DFT in our DFT code, at the one k-point (¼, ¼, ¼) and at the film's own fixed lattice. r²SCAN found the structures, with the middle of a smooth cutoff at 330 eV in the searches and then at 540 eV. HSE06, DD-PBE0 and HISS are single points at those structures, at 510 eV. DD-PBE0 has 1/ε∞ = 0.26 of exact exchange, by the film's calculated ε∞, and HISS is a double range-separated hybrid. An even number of electrons was relaxed without spin, and then tested for a lower magnetic state in r²SCAN, but in the hybrids only at saddles with a narrow gap. \"HSE06, relaxed\" is no single point, but has each structure converged again in HSE06. At each charge DFT relaxed starting structures about the site, and for a full shell that stayed there a learned potential proposed more. The lowest form at the site was taken, which needn't be the lowest in the cell. Where hops were searched, it then settled, step by step, into any lower minimum that it reaches with its electrons kept, either over less than 0.2 eV or, if that minimum is no hop away, by a way no higher than its lowest hop. Values are for the settled form unless they say otherwise. H was searched throughout one sphere, of radius 3.5 Å about an O, so its forms lie at different places. At +1 it's a hydroxyl. At −1 it was searched as H⁻ on metal, and separately as a hydroxyl beside two electrons that metals trap within 4.2 Å of the H, and a level takes the lower of those in each method unless it says otherwise. That second search mostly began by drawing two metals together as the O between them made way. It had no learned potential, hops or settling, so how fast its form arises is unknown, and charge 0 wasn't started from it. A formation energy has the Fermi level at the conduction edge, counts O from ½O₂ and H from ½H₂ at rest, and has Kumagai and Oba's correction for a charge's images. A level (q/q′) is the Fermi level at which those charges tie. Levels are counted from the same method's conduction edge in the perfect cell, with its atoms at rest, so a negative one is in the gap and a positive one in the band. That edge is at Γ, from a 2×2×2 mesh. Electrons that spread over more than a quarter of the atoms are the band's, and give no value. Atoms' shares and charges, lengths and harmonic wavenumbers are r²SCAN's. A free energy adds the ideal gas and three modes for each atom that comes or goes, and no other change in the film's vibrations or edges. To see whether the glass itself had relaxed, each full shell's form was undone, with any missing O put back in the best of up to 25 holes. A form one hop away wasn't, and may include such a gain. It's the end of one of the lowest few hops, and others may end lower. In, Ga and Zn count as bonded to O within 2.65, 2.35 and 2.5 Å, and to H within 2.45, 2.2 and 2.25. A bond to O is broken or made if it passes that by 0.15 Å on both sides. Coordinates are in Å from the O, the vacant site, the H or the middle of two H.", "film's_making": "The film is modelled by 7 cubic, periodic and stoichiometric cells of 162 atoms, with no surface and no hydrogen of their own. A learned potential cooled each from a melt, at 10 K/ps from 1,900 to 700 K, at no pressure. 3 more of this film's cells were dropped for beginning to crystallise. r²SCAN relaxed the cells to zero pressure, though a cube keeps a shear stress of about 1 GPa, and aged them: it put a vacancy (neutral, and +2) or a proton at each O, or a hydride beside each metal atom, relaxed, undid that and relaxed again, and kept any form that was over 0.04 eV lower with no O–O or metal–metal bond. A wider search can still find lower ones. A sputtered or ALD film isn't made so, and its structure may differ.", "known_errors": "At 34 sites r²SCAN's search was repeated with twice the effort and another seed. Of their 60 forms, 49 kept their energy within 0.05 eV. Seven came out lower, by up to 0.4 eV (about 30% of r²SCAN's gap), and four higher, by up to 0.75. Forms in five compositions were relaxed again in cells eight times as large, in r²SCAN at the lower cutoff and with no new search. Some bare vacancies then gave their electrons to the band, and fell by 0.4 to 1.5 eV (30% of r²SCAN's gap or more), so the small cell can hold forms that a film wouldn't. They were all three neutral ones whose filled level lay within 0.3 eV of the conduction edge, three of 13 from there to 0.7, and seven of nine at +1 within 0.6, but none of 13 deeper forms. With electrons kept at the defect, 39 levels moved by 0.05 eV (root mean square; 4% of that gap), and 81 formation energies by 0.06, but 20 others, in which more than five atoms move over 0.5 Å, by 0.18 (15%). At the same structures, 16 r²SCAN levels differed in VASP by 0.04 eV, and 40 formation energies by 0.07 (root mean squares; 3 and 5% of the gap). From each method's conduction edge, 29 levels lay on average 0.57 eV higher in r²SCAN than in the RPA with G₀W₀'s edge, and 0.40 higher in HSE06 (19 and 14% of G₀W₀'s gap). DD-PBE0's and HISS's differed from the RPA's by 2 and 5% of it (root mean squares), though their gaps are 17% wider. Those tests were made before the hydroxyl was searched at −1. With about twice the starts its energy stayed within 0.05 eV at 17 of 24 sites, fell at six, by up to 0.3 eV (about 25% of r²SCAN's gap), and rose at one, by 0.4. A site then also starts from the whole cell's other minima, which lowered about one in eight, by a median of 0.3 eV and up to 1.2. Others may be missed by as much. In cells eight times as large, 20 forms with two electrons trapped beside one H were relaxed again too. Five of the nine whose filled level lay over r²SCAN's conduction edge or within 0.3 eV of it gave them to the band, but none of 11 deeper ones. With their electrons kept, their levels moved by 0.05 eV (root mean square; 3% of r²SCAN's gap). With the hydroxyl, 13 r²SCAN levels differed in VASP by 0.02 eV (2% of the gap), and 11 lay on average 0.57 eV over the RPA's, HSE06's 0.36 over, DD-PBE0's 0.04 under and HISS's 0.06 over (19, 12, 1 and 2% of G₀W₀'s gap). The correction for images puts its whole charge at the H, which by a model of two point charges lowers its level by about 0.02 eV.", "lab_check": "We found no measured thermodynamic level or formation energy of this defect in an amorphous film, so those and their trends with composition are unchecked. r²SCAN and HSE06 make H a shallow donor in crystalline ZnO, In₂O₃ and β-Ga₂O₃, as H or muonium is observed to be, while DD-PBE0 and HISS put its (+1/−1) level 0.3 eV under β-Ga₂O₃'s conduction edge. In dense amorphous InGaZnO₄ each method makes the lowest H⁺ stabler than the lowest H⁻ up to the conduction edge, in all eight cells, and in HSE06 no neutral atom was stable at any of 58 sites, as measured carriers and muons imply. A hydroxyl beside two trapped electrons, which was searched after that check, is stabler than the cell's lowest H⁺ at the edge in one of them in DD-PBE0 and HISS, and in none in r²SCAN or HSE06. With no bar set, H⁻'s filled level there (at the 50 or so sites where it stood out from the valence band) was on average 27% shallower in HSE06 than a measured state that grows with H but may be OH's, and 3 to 6% deeper in HISS and DD-PBE0. Five of hydrogen's harmonic wavenumbers in crystalline ZnO and In₂O₃ were 5.3% from measured ones in r²SCAN (root mean square, with the stretches' anharmonicity taken out), which just misses our bar of 5%. HSE06's gap of amorphous InGaZnO₄ is 21% under measured ones, and DD-PBE0's and HISS's are 8 to 9% over.", "cell": {"atoms": "In24 Ga12 Zn36 O90", "side_Å": 12.56, "film's_density_g/cm³": 6.06}, "site": "cell 6, site 136, an O that was chosen at random, apart from its cell's others", "cell's_gap_eV": {"r²SCAN": 1.0, "HSE06": 2.11, "DD-PBE0": 2.89, "HISS": 3.0, "HSE06, relaxed": 2.18}, "calculated_static_permittivity_in_the_correction": 14.4, "charges": [{"charge": "+1", "starting_structures": "54, of which 12 went to another place or bonding", "hydrogen_is": "a hydroxyl", "hydrogen": [{"nearest_O_Å": 0.975, "next_O_Å": 2.0, "between_those_O_Å": 2.69, "nearest_O's_metals": "In at 2.16 Å (6 O), In at 2.20 Å (6 O), In at 2.36 Å (6 O)", "Bader_charge_e": 0.59}], "from_the_chosen_site_Å": 3.48, "film's_change": {"furthest_move": "Zn by 0.50 Å", "bonds_broken": "2 Zn–O", "bonds_made": "1 Zn–O"}, "atoms_within_3.5_Å_xyz": "H 0.00 0.00 0.00; O -0.52 -0.52 -0.64; O 1.41 1.34 -0.49; In 1.26 -0.12 -2.13; O 0.31 0.81 2.35; Zn -0.31 -1.02 2.37; In -2.61 -0.06 -0.32; Zn -0.15 2.71 -0.41; Zn 2.01 1.12 1.51; In 0.01 -2.65 -0.85; O 0.21 -2.53 1.26; O -1.86 1.96 -1.06; O 2.14 -1.78 -0.87; O -2.58 0.75 1.61; Zn -1.33 2.07 2.13; Zn 2.30 -2.30 1.27; O 3.12 -0.51 1.49", "H's_wavenumbers_cm⁻¹": [3551, 971, 684], "formation_energy_eV": {"r²SCAN": -0.96, "HSE06": -0.82, "DD-PBE0": -0.49, "HISS": -0.54, "HSE06, relaxed": -0.78}, "of_which_the_images'_correction_in_r²SCAN_eV": 0.1, "to_add_for_a_free_energy_eV": {"for its H, against 0.05 bar of H₂": {"100 °C": 0.44, "250 °C": 0.56}}}, {"charge": "0", "searched_without": "any start from the hydroxyl beside trapped electrons, which with one electron may be a form too, and the lowest", "starting_structures": "2, of which 1 gave electrons to the conduction band", "no_form": "Its form gave its electrons to the conduction band at the full cutoff."}, {"charge": "−1", "searched_as": "H⁻ on metal", "starting_structures": "45, of which 3 went to another place or bonding and 14 gave electrons to the conduction band", "hydrogen_is": "H on metal", "hydrogen": [{"nearest_O_Å": 2.373, "its_metals": "Zn at 1.67 Å (3 O), Ga at 1.81 Å (4 O)", "Bader_charge_e": -0.49}], "from_the_chosen_site_Å": 3.41, "film's_change": {"furthest_move": "Zn by 0.85 Å", "move_over_0.5_Å": "1 Zn", "bonds_broken": "1 Zn–O"}, "atoms_within_3.5_Å_xyz": "H 0.00 0.00 0.00; Zn -0.91 0.69 -1.22; Ga 1.14 -1.27 0.61; O 2.23 0.33 0.74; O 1.08 -2.01 -1.09; O -0.30 -2.05 1.46; O -2.47 0.72 -0.01; In -2.09 -0.95 1.32; O -0.75 -0.80 -2.59; O -0.04 2.36 1.76; Ga 1.71 1.93 1.49; Zn 1.30 -0.56 -2.63; O -0.68 2.61 -1.40; In -0.90 -2.75 -1.66; O -2.63 -1.96 -0.77; O 2.11 1.26 -2.35", "H's_wavenumbers_cm⁻¹": [1622, 804, 721], "highest_filled_Kohn–Sham_level_with_over_8%_on_H,_where_near_or_over_the_valence_edge_eV": {"r²SCAN": -0.84, "HSE06": -1.79, "DD-PBE0": -2.57, "HISS": -2.61, "HSE06, relaxed": -1.83}, "formation_energy_eV": {"r²SCAN": 1.35, "HSE06": 1.2, "DD-PBE0": 0.85, "HISS": 0.77, "HSE06, relaxed": 1.17}, "of_which_the_images'_correction_in_r²SCAN_eV": 0.1, "to_add_for_a_free_energy_eV": {"for its H, against 0.05 bar of H₂": {"100 °C": 0.31, "250 °C": 0.43}}}, {"charge": "−1", "searched_as": "a hydroxyl beside two trapped electrons", "starting_structures": "98, of which 67 gave electrons to the conduction band, 15 went to another place or bonding and 3 trapped their charge elsewhere in the film", "hydrogen_is": "a hydroxyl", "hydrogen": [{"nearest_O_Å": 0.966, "next_O_Å": 2.37, "between_those_O_Å": 3.14, "nearest_O's_metals": "Zn at 1.94 Å (5 O), Zn at 1.97 Å (5 O)", "Bader_charge_e": 0.54}], "trapped_electrons": {"of_the_highest_filled_level": "In with 5 O has 18% (and gains 0.58 e), In with 4 O has 17% (and gains 0.45 e)", "closest_of_those_metals": "In–In at 3.00 Å, against 3.58 in the perfect film"}, "from_the_chosen_site_Å": 2.61, "film's_change": {"furthest_move": "O by 1.54 Å", "move_over_0.5_Å": "1 O", "bonds_broken": "2 In–O", "bonds_made": "1 Zn–O"}, "atoms_within_3.5_Å_xyz": "H 0.00 0.00 0.00; O -0.37 -0.46 -0.77; Zn -1.84 0.74 -1.16; O 1.82 -0.30 1.48; Zn 1.20 -1.02 -1.82; O -0.87 2.34 -0.61; Ga 1.06 -2.05 1.39; O -2.61 0.22 0.72; O 2.07 0.84 -1.65; O 0.90 -2.63 -0.33; Zn 0.80 2.34 -1.53; Ga 1.45 1.33 2.26; O -0.32 1.72 2.54; O 2.18 2.34 0.85; O -0.51 -2.51 2.15; Zn -0.61 3.10 1.15; In -2.29 -1.43 2.02", "H's_wavenumbers_cm⁻¹": [3726, 865, 576], "trapped_electrons'_Kohn–Sham_level_eV": {"r²SCAN": 0.04, "HSE06": -0.45, "DD-PBE0": -1.16, "HISS": -0.89, "HSE06, relaxed": -0.59}, "formation_energy_eV": {"r²SCAN": 1.52, "HSE06": 1.38, "DD-PBE0": 1.06, "HISS": 1.22, "HSE06, relaxed": 1.34}, "of_which_the_images'_correction_in_r²SCAN_eV": 0.1, "to_add_for_a_free_energy_eV": {"for its H, against 0.05 bar of H₂": {"100 °C": 0.43}}, "relaxed_at_+1,_in_r²SCAN_at_the_lower_cutoff": {"over_the_form_given_at_+1_eV": 0.88, "film's_furthest_atom_from_its_first_place_Å": 0.53}}], "level_(+1/−1)_from_the_conduction_edge_eV": {"r²SCAN": 1.15, "HSE06": 1.01, "DD-PBE0": 0.67, "HISS": 0.66, "HSE06, relaxed": 0.98}, "that_level_with_each_form_at_−1_eV": {"searched as H⁻ on metal": {"r²SCAN": 1.15, "HSE06": 1.01, "DD-PBE0": 0.67, "HISS": 0.66, "HSE06, relaxed": 0.98}, "searched as a hydroxyl beside two trapped electrons": {"r²SCAN": 1.24, "HSE06": 1.1, "DD-PBE0": 0.77, "HISS": 0.88, "HSE06, relaxed": 1.06}}, "stable_charge_at_the_conduction_edge,_before_any_hop": {"r²SCAN": "+1", "HSE06": "+1", "DD-PBE0": "+1", "HISS": "+1", "HSE06, relaxed": "+1"}, "those_methods_agree_on_it": true, "notes": ["In the second form at −1, in r²SCAN, the highest filled level lies over the conduction edge or within 0.3 eV of it, so in a larger cell the band may take its electrons."], "note_on_the_runs": "A run of rough relaxations has up to four, with the time of all and the steps of the longest.", "run_times": ["rough r²SCAN relaxations of a search, in our DFT code, 31 runs (162 to 163 atoms): 36 to 490 s each on 8 vCPUs (AMD EPYC).", "relaxations with a learned potential, and not DFT, 2 runs (163 atoms): 7 to 8 s each on one shared H100.", "r²SCAN relaxation and single point, in our DFT code, 5 runs (162 to 163 atoms): 141 to 573 s each on 8 vCPUs (AMD EPYC, Intel Xeon).", "single points in HSE06, DD-PBE0, HISS, with the search for lower states, in our DFT code, 4 runs (162 to 163 atoms): 35 to 67 s each on one H200.", "HSE06 relaxation and single point, in our DFT code, 4 runs (162 to 163 atoms): 19 to 35 s each on one H200.", "r²SCAN force constants by finite differences, in our DFT code, 3 runs (163 atoms): 155 to 621 s each on 8 vCPUs (AMD EPYC, Intel Xeon).", "the molecule H₂ in each method, in our DFT code (2 atoms): 46 s on one H200.", "rough r²SCAN relaxations of a search, in our DFT code, 27 runs (162 to 163 atoms): 158 to 1,680 s each on 4 vCPUs (AMD EPYC, Intel Xeon).", "single points in HSE06, DD-PBE0, HISS, with the search for lower states, in our DFT code (163 atoms): 42 s on one H100.", "HSE06 relaxation and single point, in our DFT code (163 atoms): 25 s on one H100.", "single points in r²SCAN, HSE06, DD-PBE0, HISS, with the search for lower states, in our DFT code (162 atoms): 98 s on one H200.", "single points in HSE06, with the search for lower states, in our DFT code (162 atoms): 36 s on one H200."]}